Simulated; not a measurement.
{"formula": "BiFeO3", "space_group": "R3c", "property": "relaxed structure and ground state", "method": {"name": "revPBE+D3", "program": "dft", "in_general": "The crystal is relaxed with density functional theory in a plane-wave PAW code, using revPBE+D3, with spin. That is revPBE, a GGA functional, with the D3(BJ) correction for dispersion forces. DFT starts from a learned potential's guess (PET-MAD or PET-OMat) where that lies near the starting structure, and from the starting structure too where the guess goes far. A few collinear magnetic orders are tried wherever a moment survives, and the relaxation keeps the starting symmetry unless such an order lowers it. All this is at 0 K, for perfectly ordered crystals, without zero-point energy, spin–orbit coupling or a Hubbard U.", "caveats": ["Spin–orbit coupling, which is left out, may narrow or close this gap. In our tests on 266 insulators with bismuth, pooled over methods from PBE and r²SCAN to hybrids and G₀W₀, it took 0.45 eV off the gap in the median, and up to 1.7."]}, "structure": {"cell": {"a": 5.592, "c": 13.772}, "sites": [["Bi", "6a", 0, 0, 0], ["Fe", "6a", 0, 0, 0.2266], ["O", "18b", 0.1003, 0.3498, 0.2899]], "relaxed_in": "revPBE+D3", "starting_structure": "a measured one from the Crystallography Open Database", "before_relaxation": {"space_group": "R3c", "cell": {"a": 5.579, "c": 13.869}, "sites": [["Bi", "6a", 0, 0, 0], ["Fe", "6a", 0, 0, 0.2202], ["O", "18b", 0.1136, 0.3514, 0.2852]]}}, "values": {"volume_Å3_per_atom": 12.43, "density_g_per_cm3": 8.36, "formation_energy_eV_per_atom": -1.213, "band_gap_eV": 1.06, "least_direct_gap_eV": 1.06, "magnetic_order": "antiferromagnetic", "net_spin_moment_μB_per_formula_unit": 0.0, "largest_atomic_spin_moment_μB": 3.49}, "measured": ["Measured at 298 K: a = 5.579 Å and c = 13.869 Å (Palewicz et al., Acta Crystallographica B, 2007; COD 2102909). The relaxed volume is 0.2% smaller. In the measured cell, the relaxed fractional coordinates put every atom within 0.08 Å of its measured place."], "notes_on_the_results": {"notes": ["Relaxed BiFeO₃: space group R3c, 10 atoms in the primitive cell, 12.43 Å³ per atom, 8.36 g/cm³", "Neighbours: Bi has 6 O (3 at 2.33 and 3 at 2.45 Å). Fe has 6 O (3 at 1.95 and 3 at 2.13 Å) [FeO₆ octahedron, angles 80 to 102°]. O has 2 Fe at 1.95 and 2.13 Å and 2 Bi at 2.33 and 2.45 Å. The shortest Bi–Fe distance is 3.12 Å, Bi–Bi 3.96 Å and Fe–Fe 3.96 Å.", "Formation energy: −1.213 eV per atom, from rhombohedral Bi (space group R-3m), ferromagnetic bcc Fe (space group Im-3m) and O₂ molecules.", "Magnetism: antiferromagnetic, with no net moment. Spins are opposed in all of the Fe–Fe pairs at 3.96 Å and in none at 5.59 Å. The spins form alternating (001) layers, 2.3 Å apart. The pairs that O bridges at over 140° are Fe–O–Fe at 3.96 Å (152°), all opposed. The moments within atomic spheres, whose radii are about 0.4 of each atom's shortest bond and so grow with it, are Fe ±3.49, O ±0.07 μB.", "This is the lowest state found from 11 collinear starts. On the structure relaxed from parallel spins, rougher runs with fewer k-points give the states these energies in meV per Fe, by the share of Fe–Fe pairs that are opposed: this order (all at 3.92 Å), −255; 2/3 at 3.92 Å, −134; half at 3.92 Å, −83; 1/3 at 3.92 Å, −55; parallel, 0. With each relaxed and with the full k-points, this state lies 346 meV per Fe below parallel spins. The list leaves out the state without moments, which lies at +560. In the list, the states at −55 and 0 are metals.", "Band gap (revPBE+D3): 1.06 eV, direct, at a point near k = (0, 0, 1.29). Spin–orbit coupling, which is left out, may narrow or close this gap. In our tests on 266 insulators with bismuth, pooled over methods from PBE and r²SCAN to hybrids and G₀W₀, it took 0.45 eV off the gap in the median, and up to 1.7. Here k is in the reciprocal axes of the conventional cell."]}, "run_times": {"this_calculation": ["revPBE+D3 single point, 13 runs: from 5 s (10 atoms, 196 k-points, light settings) to 28 s (10 atoms, 9×9×9 k-mesh, spin-polarised) on 4 vCPUs (Intel Xeon), summing to 2.5 min.", "revPBE+D3 single point, 3 runs (20 atoms, 108 k-points, spin-polarised, light settings): 8 to 9 s each on 16 vCPUs, summing to 26 s.", "revPBE+D3 relaxation, 2 runs (10 atoms, spin-polarised): 10 s (7×7×7 k-mesh, 10 steps) and 12 s (196 k-points, 7 steps) on 16 vCPUs.", "revPBE+D3 single point with band energies (10 atoms, 7×7×7 k-mesh, bands at 89 k-points, spin-polarised): 11 s on 16 vCPUs (Intel Xeon).", "revPBE+D3 single point with band energies, 2 runs (10 atoms, 7×7×7 k-mesh, spin-polarised): 16 s (bands at 30 k-points) and 17 s (bands at 19 k-points) on 4 vCPUs (Intel Xeon).", "s-dftd3, D3 dispersion energies at several volumes (10 atoms): 1 s on 4 vCPUs (AMD EPYC).", "Together these used 28 vCPU-minutes."]}}